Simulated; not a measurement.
{"formula": "Mg2VO3(PO4)", "space_group": "Cm", "property": "vacancy", "of": {"defect": "P vacancy", "charge": 0}, "method": {"name": "r²SCAN supercell, relaxed in a fixed cell", "program": "dft", "known_error": "In 25 pure metals the vacancy's energy was 0.3 eV from the measured one on average and up to 1.1 eV off, and five vacancies other than O's in compounds with a gap were 0.2 to 1.1 eV too low; no alloy or metallic compound was checked, and of magnetic compounds only two oxides, whose O vacancies were 0.3 and 0.9 eV too high."}, "notes": ["It is in a supercell of 88 atoms that repeats every 10.2 Å.", "In the compound the chemical potential of P is at most its element's, and wherever it is lower, the vacancy costs less by as much.", "Only the neutral defect was calculated, though in a crystal with a gap a charged one may cost less.", "The remaining notes are on the crystal's structure and ground state.", "In our tests on thirteen oxides of pentavalent V, the gap in r²SCAN was from 13% narrower than the measured one to 30% wider, and more often wider."], "values": {"formation_energy_with_its_atom_put_in_its_element_eV": 11.85, "the_same_with_no_atom_moved_eV": 17.03, "element_as": "black P (space group Cmce; measured enthalpies usually start from red P or else from white P, which lies higher)", "change_of_net_moment_muB": 1.0}, "structure": {"cell": {"a": 6.391, "b": 8.445, "c": 4.736, "beta": 103.15}, "sites": [["Mg", "4b", 0, 0.1893, 0], ["V", "2a", 0.2606, 0, 0.5975], ["P", "2a", 0.7276, 0, 0.4051], ["O", "2a", 0.1166, 0, 0.2489], ["O", "2a", 0.5243, 0, 0.5332], ["O", "2a", 0.9124, 0, 0.6813], ["O", "4b", 0.227, 0.3504, 0.2229], ["O", "4b", 0.2613, 0.169, 0.7904]], "relaxed_in": "r²SCAN", "starting_structure": "a calculated one from the Open Quantum Materials Database"}, "ground_state": {"method": "r²SCAN", "program": "dft", "energy_above_hull_meV_per_atom": 8, "magnetic_order": "none"}, "notes_on_the_results": {"notes": ["Relaxing moves the nearest atoms: 4 O by between 0.14 Å inwards and 0.15 Å outwards. That counts only the distance from the site, and the whole move is up to 2.95 Å. The distances that shorten by 0.4 Å or more, to under 3.6 Å, are 2 O–O from 2.56 to 1.34 Å, 1 O–V from 5.83 to 2.94 Å, 2 Mg–O from 4.51 to 2.85 Å, 1 O–V from 4.09 to 3.19 Å, 2 Mg–O from 3.76 to 3.31 Å, 1 O–P from 4.04 to 3.55 Å and 7 more, which may include new bonds.", "The crystal's gap in r²SCAN is 3.39 eV, and the vacancy leaves 7.0 electrons in it, about 0.6 eV above the valence band (from 0.3 to 1.1 eV in this cell), and 1.0 empty states in it, about 2.8 eV above the valence band. Further filled levels lie up to about 0.1 eV above the valence band.", "A learned potential (PET-OMat) gave DFT its first guess. It also pushed the atoms around this vacancy to look for other minima, and the lowest that it reached in that way led DFT to a higher form. Nine further starting structures for DFT had a new bond or two between the vacancy's anions, or one anion moved into the empty site. One of the second kind gave the lowest form. Also relaxed: the same site from a starting structure with an anion in the empty site, 0.30 eV higher (its largest move is O's 1.51 Å, its shortest new contact is O–O at 1.34 Å and its highest filled level lies about 1.0 eV above the valence band); the same site from a pushed guess, 0.36 eV higher (its largest move is O's 1.47 Å, its shortest new contact is O–O at 1.34 Å and its highest filled level lies about 0.9 eV above the valence band); the same site from a starting structure with bonded anions, 0.63 eV higher (its largest move is O's 2.12 Å, its shortest new contact is O–O at 1.34 Å and its highest filled level lies about 0.6 eV above the valence band); the same site from its first guess, 0.70 eV higher; the same site from a starting structure with bonded anions, 1.10 eV higher."]}, "run_times": {"this_property": ["The learned potential PET-OMat, relaxations of a supercell with a vacancy (87 atoms, 1 defect position): 3.1 min on 16 vCPUs (Intel Xeon).", "r²SCAN relaxation in a fixed cell, 25 runs (9 k-points): from 37 s (87 atoms, 7 steps) to 1.9 min (87 atoms, 22 steps) on 16 vCPUs (AMD EPYC), summing to 30 min.", "r²SCAN single point, 27 runs (87 atoms, spin-polarised): from 27 s (9 k-points) to 1.7 min (3×3×3 k-mesh) on 16 vCPUs (AMD EPYC), summing to 19 min.", "r²SCAN single point, 2 runs (11 atoms): 6 s (72 k-points) and 10 s (216 k-points) on 4 vCPUs (AMD EPYC).", "Together these used 14 vCPU-hours.", "Its runs, timed or not, include those on the perfect crystal, but not any shared ones behind its element's energy."]}}